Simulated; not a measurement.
{"formula": "RbSrBiBr6", "space_group": "P-31c", "property": "relaxed structure and formation energy", "method": {"name": "r²SCAN+rVV10", "program": "dft"}, "notes": ["A learned potential took the relaxation's first steps, and DFT finished it. No distortion of lower symmetry was looked for, except any that an order of spins or orbitals brings, so the crystal may be unstable against one.", "The values with spin–orbit coupling rest on a further run, with no atom moved. All the others leave it out. In our tests on four compounds of Pb, formation energies lay 0.12 eV per atom below measured enthalpies on average without the coupling, and 0.03 below with it.", "The hull is built from a list of measured and predicted phases of these elements, in the same method. Most of those were relaxed by a learned potential and then loosely by DFT, which in a few left the potential's cell as it was.", "Without spin–orbit coupling, which lowers free atoms of Tl, Pb, Bi and Po, the cohesive energy is too high.", "Our list of phases has no other structure of this formula, so none was compared.", "Without spin–orbit coupling, the gap in r²SCAN+rVV10 of a compound of Pb, Bi or Po can be far wider than the real one, as it is in PbTe and Bi₂Te₃.", "With spin–orbit coupling a gap in r²SCAN+rVV10 is usually too narrow, so it needn't be nearer the real one than the gap without."], "values": {"formation_energy_eV_per_atom": -1.602, "energy_above_hull_meV_per_atom": 38, "cohesive_energy_eV_per_atom": 3.18, "band_gap_eV": 4.19, "gap_is_direct": true, "least_direct_gap_eV": 4.19, "density_g_per_cm3": 4.01, "volume_Å3_per_atom": 39.6, "magnetic_order": "none", "formation_energy_with_spin_orbit_eV_per_atom": -1.557, "band_gap_with_spin_orbit_eV": 3.02, "least_direct_gap_with_spin_orbit_eV": 3.02, "dimensions_of_bonding": 3, "is_polar": false, "nearest_neighbours_Å": {"Bi–Br": 2.87, "Sr–Br": 3.04, "Rb–Br": 3.38}, "neighbours": {"Rb": "6 Br at 3.38 Å [RbBr₆ octahedron, angles 86 to 94°]", "Sr": "6 Br at 3.04 Å [SrBr₆ octahedron, angles 80 to 97°]", "Bi": "6 Br at 2.87 Å [BiBr₆ octahedron, angles 85 to 97°]", "Br": "1 Bi at 2.87 Å, 1 Sr at 3.04 Å and 1 Rb at 3.38 Å"}, "lowest_mixture_of_other_formulas": [{"formula": "RbSr2Br5", "space_group": "P2_1/c", "share_of_atoms": 0.444, "formation_energy_eV_per_atom": -2.347, "structure_is_from": "the Materials Project"}, {"formula": "BiBr3", "space_group": "C2/m", "share_of_atoms": 0.296, "formation_energy_eV_per_atom": -0.814, "structure_is_from": "the Materials Project"}, {"formula": "Rb3Bi2Br9", "space_group": "P2_1/c", "share_of_atoms": 0.259, "formation_energy_eV_per_atom": -1.372, "structure_is_from": "the Materials Project"}], "energy_above_that_mixture_meV_per_atom": 38}, "structure": {"cell": {"a": 7.692, "c": 13.911}, "sites": [["Rb", "2b", 0, 0, 0], ["Sr", "2c", "1/3", "2/3", 0.25], ["Bi", "2d", "2/3", "1/3", 0.25], ["Br", "12i", 0.0167, 0.38, 0.6294]], "relaxed_in": "r²SCAN+rVV10", "before_relaxation": {"source": "a calculated one from the Alexandria database", "space_group": "P-31c", "cell": {"a": 7.781, "c": 14.926}, "sites": [["Rb", "2b", 0, 0, 0], ["Sr", "2c", "1/3", "2/3", 0.25], ["Bi", "2d", "2/3", "1/3", 0.25], ["Br", "12i", 0.0174, 0.3792, 0.637]]}}, "notes_on_the_results": {"notes": ["Through its 6 Br, Sr shares edges with 3 Bi. Through its 6 Br, Bi shares edges with 3 Sr. That count leaves out Rb.", "The formation energy is relative to bcc Rb, fcc Sr (ferromagnetic in r²SCAN+rVV10, unlike the real metal; the moments lower that metal by about 8 meV per Sr atom), rhombohedral Bi and solid Br₂.", "No moments survive from a start with parallel spins.", "The band gap is direct, at a point near k = (0.25, 0.25, 0.15). The valence bands are as high at M, to within 0.01 eV. Here k is in the reciprocal axes of the conventional cell."], "on_the_method": {"known_error": "On compounds with a large volume per atom in our tests, it missed measured formation enthalpies by 0.06 eV per atom and volumes by 1.7% on average. Its competing phases and elements may have used any of our builds. Put on one zero, their energies agreed within 0.13 meV per atom in nine of ten, but about one magnetic run in fifty ended in another state."}}, "run_times": {"relaxation_and_ground_state": ["The learned potential PET-MAD, first guess at the structure, which DFT may not use (18 atoms): 12 s on 4 vCPUs (AMD EPYC).", "r²SCAN+rVV10 single point, 2 runs (18 atoms): 18 s (12 k-points) and 24 s (18 k-points, spin-polarised) on 4 vCPUs (Intel Xeon).", "r²SCAN+rVV10 relaxation, 2 runs (18 atoms): 11 s (75 k-points, 2 steps) and 17 s (18 k-points, 7 steps) on 16 vCPUs (Intel Xeon).", "r²SCAN+rVV10 single point with band energies, 3 runs (18 atoms, 18 k-points): from 7 s (bands at 12 k-points) to 24 s (bands at 30 k-points) on 16 vCPUs (Intel Xeon), summing to 48 s.", "r²SCAN+rVV10+SOC single point with band energies, 2 runs (18 atoms, 12 k-points): 30 s (with a search for the band edges over many further k-points) and 39 s (bands at 12 k-points) on 16 vCPUs (Intel Xeon).", "Together these used 42 vCPU-minutes."]}}